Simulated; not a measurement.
{"film": "amorphous Ga–Zn oxide (Ga:Zn = 1:1)", "defect": "one H in an oxygen vacancy", "method": "Plane-wave PAW DFT in VASP 6.6.1, with the potentials In_d, Ga_d_GW, Zn, O and H, at 450 eV, in a periodic amorphous cell of about 72 metal atoms, made self-consistent at the one k-point (¼, ¼, ¼). Each run begins with a rough one in PBEsol, which in a charged cell gives a BRMIX warning, as it starts from neutral atoms. Every run is a single point at a structure that r²SCAN relaxed in our DFT code, in a cell that a learned potential had quenched. A defect's structure is a minimum from a search about one site. It needn't be the lowest there, nor its charge the stable one. The cell has one defect for about 100 O, and a uniform background cancels any charge. Its O are matched to the perfect film's by the least movement, which also names any vacant site, and a distance from the defect is from the nearest of that site and its H. r²SCAN and LAK are meta-GGAs, and HSE06 is a screened hybrid. A shift is a core electron's binding energy, as XPS sees it, less its element's mean in the perfect cell. An initial-state shift has no hole, and is that of the depth of r²SCAN's 1s level, for the metals too. A shift with the hole comes from the cost in total energy of taking an electron from one atom's O 1s, In 3d, Ga 2p or Zn 2p shell and out of the cell, while the valence electrons relax, without spin, and the atoms and the other core electrons are held. That cost less the 1s level's depth is set against its mean over eight O, or two atoms of that metal, drawn at random from the perfect cell, and the difference is added to the initial-state shift. A defect's cell is aligned with the perfect one on the levels of the half of the atoms that lie furthest from the defect. The atoms described are any hydroxyl's O, the nearest metal to any H on metal and, where electrons are trapped, the nearby metal or pair of metals whose spheres gain most s electrons in r²SCAN. Beside an H, those must also match the metals that hold the electrons in our DFT code. If that leaves no O or no metal, the most changed one is added, which is that within 4 Å whose 1s level the defect moves most, up or down. In, Ga and Zn count as bonded to O within 2.65, 2.35 and 2.5 Å, and to H within 2.45, 2.2 and 2.25, and H to O within 1.3.", "film's_making": "The film is modelled by 8 cubic, periodic and stoichiometric cells of 162 atoms, with no surface and no hydrogen of their own. A learned potential cooled each from a melt, at 10 K/ps from 1,900 to 700 K, at no pressure. r²SCAN relaxed the cells to zero pressure, though a cube keeps a shear stress of about 1 GPa, and aged them: it put a vacancy (neutral, and +2) or a proton at each O, or a hydride beside each metal atom, relaxed, undid that and relaxed again, and kept any form that was over 0.04 eV lower with no O–O or metal–metal bond. A wider search can still find lower ones. A sputtered or ALD film isn't made so, and its structure may differ.", "known_errors": "An initial-state shift can have the wrong sign beside a defect: in our first 450 or so defects, r²SCAN's hole added 0.4 to 1.0 eV at a hydroxyl, and took 0.3 to 1.0 eV from a metal with trapped electrons, 0.2 ± 0.1 from a hydride's metal and 0.1 ± 0.2 from an O beside a vacancy. Beside a charged defect that was alone, with no free carriers, the shifts would be roughly 0.2 eV higher for each positive charge and lower for each negative one, which can be 100% of them, and that isn't added. The few drawn atoms leave the zero of the shifts with a hole unsure by about 0.04 eV, or 8% of a shift of 0.5 eV. In five defects' cells, a cutoff of 600 eV or four k-points moved r²SCAN's shifts by at most 0.01 eV, or 2% of their mean size. Between gases, such shifts were within about 5% of those of PySCF with all electrons, though each metal had only two or three gases. No larger cell was tried, and no second code has repeated a film.", "lab_check": "Against hydroxyls' measured O 1s shifts in eight crystalline hydroxides and oxyhydroxides, r²SCAN's were 14% (0.16 eV) off on average, mostly too small, which passes our bar of 25%. LAK's and HSE06's were 12% off. In amorphous InGaZnO₄, ZnGa₂O₄ and ZnAl₂O₄, seven separations of O 1s from a metal's line, less the same in that metal's own oxide, were 92% (0.23 eV) off in r²SCAN, which misses that bar, though the sources themselves scatter by 0.1 to 0.3 eV. The shifts of metal–metal bonds in GaSe and InSe had the right sign and were 33% too small, but are too few for a test. No shift at a vacancy or a hydride was checked.", "series": "XPS shifts: single H atoms in oxygen vacancies in amorphous Ga–Zn oxide (Ga:Zn = 1:1)", "cell": {"name": "cell 8, site 98", "atoms_with_no_defect": "Ga36 Zn36 O90", "side_Å": 12.65, "film's_density_g/cm³": 5.17}, "charge": "−1", "hydrogen_is": "H on metal", "metals_about_the_vacant_site_in_the_perfect_film": "GaZn3", "atoms_within_4_Å_of_the_defect_or_described_below,_by_their_numbers_in_this_cell,_xyz_in_Å": "the vacant site: 2.04 0.11 -0.87; H 161: 0.00 0.00 0.00; Zn 41: 3.54 0.09 -1.16; Zn 65: -1.16 0.17 1.07; Zn 51: 0.83 1.59 -0.59; Zn 40: 2.66 -0.06 1.08; O 130: 2.09 -2.08 -1.50; Ga 9: 0.96 -1.07 -2.53; O 128: 0.22 0.70 -2.64; O 83: 1.56 1.60 1.35; O 108: -0.74 -1.66 -2.06; O 79: -0.74 2.72 -0.90; O 96: -2.93 -0.24 0.48; Zn 43: -1.67 0.00 -2.57; O 116: -1.32 2.12 1.87; O 110: 2.56 1.96 -3.34; O 146: 2.25 3.23 -0.51; O 141: 4.67 -1.55 -0.35; O 127: 4.58 0.13 -2.79; O 88: -1.16 -0.34 3.00; Ga 6: 3.31 2.68 0.93; Ga 27: 3.85 -2.76 -1.44; O 136: 4.35 1.18 1.47; O 131: -1.83 -2.91 0.63; O 90: 1.83 -1.08 -4.15; Ga 34: 0.42 2.52 2.44; Ga 18: -1.55 -3.05 -1.18; O 99: 2.24 -1.20 2.62; Zn 42: 0.72 -0.20 3.63; O 75: 0.80 -3.44 1.27; Ga 1: 0.92 1.74 -4.09; Zn 38: 3.13 3.51 -2.24; Zn 70: 1.30 -3.64 -0.58; Zn 57: -2.11 3.23 0.41", "about_this_form": ["This form is a minimum in r²SCAN, but not in HSE06. Relaxing it in HSE06 in our DFT code led to another structure, with a move of 0.6 Å. All values here, HSE06's included, are at r²SCAN's structure.", "Its H is bonded as at charge +1, and metals nearby trap the two further electrons. Except in Ga-rich films with no In, such forms nearly always lie over their site's form at +1 in HSE06, even with the Fermi level at the conduction edge."], "atoms": [{"line": "O 1s of atom 83", "is": "the most changed O within 4 Å", "neighbours_(and_how_many_O_each_metal_has)": "Ga at 1.82 Å (4 O), Zn at 2.01 Å (3 O), Zn at 2.07 Å (4 O), Ga at 2.10 Å (5 O)", "from_the_defect_Å": 2.61, "in_the_perfect_film": "Ga at 1.85 Å (4 O), Zn at 1.99 Å (4 O), Zn at 2.00 Å (4 O), Zn at 2.12 Å (5 O)", "moved_from_there_Å": 1.08, "initial-state_shift_in_r²SCAN_eV": -0.46, "of_which_the_change_from_the_perfect_film_eV": -0.68, "shift_with_the_hole_eV": {"r²SCAN": -0.56, "LAK": -0.62, "HSE06": -0.61}}, {"line": "Zn 2p of atom 65", "is": "the nearest metal to an H on metal", "neighbours": "O at 1.91, 2.00 and 2.12 Å; H at 1.58 Å; nearest metal Zn at 2.92 Å", "from_the_defect_Å": 1.58, "in_the_perfect_film": "O at 1.88, 1.98, 2.00 and 2.12 Å; nearest metal Ga at 2.79 Å", "moved_from_there_Å": 0.25, "initial-state_shift_in_r²SCAN_eV": 0.19, "of_which_the_change_from_the_perfect_film_eV": -0.15, "shift_with_the_hole_eV": {"r²SCAN": -0.16, "LAK": -0.17, "HSE06": -0.21}}, {"line": "Zn 2p of atom 41", "is": "a metal with a share of the trapped electrons", "neighbours": "O at 1.93 and 2.16 Å; nearest metal Zn at 2.41 Å", "from_the_defect_Å": 1.53, "in_the_perfect_film": "O at 1.90, 1.98, 2.01 and 2.04 Å; nearest metal Zn at 2.73 Å", "moved_from_there_Å": 0.5, "s_electrons_gained_in_r²SCAN": 0.18, "initial-state_shift_in_r²SCAN_eV": 0.85, "of_which_the_change_from_the_perfect_film_eV": 0.69, "shift_with_the_hole_eV": {"r²SCAN": 0.02, "LAK": 0.02, "HSE06": -0.07}}, {"line": "Zn 2p of atom 40", "is": "a metal with a share of the trapped electrons", "neighbours": "O at 1.96, 2.01 and 2.13 Å; nearest metal Zn at 2.41 Å", "from_the_defect_Å": 2.05, "in_the_perfect_film": "O at 1.93, 1.99, 2.02 and 2.03 Å; nearest metal Zn at 2.73 Å", "moved_from_there_Å": 0.4, "s_electrons_gained_in_r²SCAN": 0.07, "initial-state_shift_in_r²SCAN_eV": 0.46, "of_which_the_change_from_the_perfect_film_eV": 0.23, "shift_with_the_hole_eV": {"r²SCAN": -0.16, "LAK": -0.19, "HSE06": -0.23}}], "other_atoms_within_4_Å": {"columns": "the atom (and its neighbours), its distance from the defect in Å, its initial-state shift in r²SCAN, and the change in that from the perfect film, in eV", "rows": ["Zn 51 (4 O and 1 H, was 5 O) 1.89 0.14 0.43", "O 130 (Ga2Zn) 2.28 0.10 0.63", "Ga 9 (4 O, was 5 O) 2.31 0.19 0.65", "O 128 (Ga2Zn2) 2.60 0.24 0.60", "O 108 (Ga2Zn) 2.75 -0.17 0.19", "O 79 (GaZn2) 2.96 -0.66 -0.19", "O 96 (GaZn2) 2.98 -0.50 -0.55", "Zn 43 (4 O) 3.06 0.31 0.32", "O 116 (GaZn3) 3.12 -0.05 0.04", "O 110 (Ga2Zn) 3.13 -0.59 -0.12", "O 146 (GaZn3) 3.14 -0.21 -0.41", "O 141 (Ga2Zn) 3.16 -0.06 -0.23", "O 127 (Ga2Zn) 3.19 -0.22 -0.09", "O 88 (GaZn3) 3.24 -0.06 0.03", "Ga 6 (5 O, was 4 O) 3.38 -0.14 -0.28", "Ga 27 (4 O) 3.44 0.32 0.12", "O 136 (GaZn3) 3.46 -0.24 -0.47", "O 131 (Ga2Zn) 3.50 -0.03 0.07", "O 90 (GaZn2) 3.50 -0.11 0.29", "Ga 34 (4 O) 3.53 -0.05 -0.34", "Ga 18 (4 O) 3.62 -0.09 0.07", "O 99 (GaZn3) 3.65 0.29 -0.06", "Zn 42 (4 O) 3.71 0.13 -0.07", "O 75 (Ga2Zn) 3.75 -0.12 -0.16", "Ga 1 (5 O) 3.78 0.26 0.17", "Zn 38 (4 O) 3.82 -0.40 -0.29", "Zn 70 (4 O) 3.84 0.16 -0.03", "Zn 57 (4 O) 3.88 -0.52 -0.29"]}, "initial-state_shifts_in_r²SCAN_of_the_cell's_89_O": {"mean_change_from_the_perfect_film_of_the_17_within_4_Å_eV": -0.07, "greatest_eV": {"here": 1.15, "at_the_same_sites_in_the_perfect_film": 1.09}, "number_over_+0.8_eV": {"here": 1, "at_the_same_sites_in_the_perfect_film": 2}}, "rough_addition_to_the_shifts_beside_the_defect_if_it_were_alone,_with_no_background_or_free_carriers,_as_a_point_charge_in_the_film's_calculated_static_permittivity_eV": -0.25, "mean_seconds_for_one_hole_on_16_vCPUs,_with_the_last_two_starting_from_r²SCAN's_orbitals": {"the start in PBEsol": 224, "r²SCAN": 277, "LAK": 292, "HSE06": 2370}, "run_times": ["r²SCAN ground state, with core levels and field gradients, in VASP, 2 runs (162 atoms): 551 to 578 s each on 16 vCPUs (AMD EPYC, Intel Xeon).", "single points with a core hole in r²SCAN, then LAK, then HSE06, in VASP, 4 runs (162 atoms): 2,764 to 3,834 s each on 16 vCPUs (AMD EPYC).", "LAK ground state, with core levels and field gradients, in VASP (162 atoms): 726 s on 16 vCPUs (AMD EPYC).", "HSE06 ground state, with core levels and field gradients, in VASP (162 atoms): 3,692 s on 16 vCPUs (AMD EPYC)."]}